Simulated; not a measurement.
{"series": "The ions of M(CO)4(PMe3), in the gas", "what_changes": "the central atom, M", "about": "These values are gathered from the members' own records, and the series may have further members that aren't given here. A pair of members is compared in the methods that have both. The methods disagree on it if two put it in opposite orders, each by more than any stated margin, and it's otherwise too close to tell if one is within that margin. Signs are counted likewise. A percentage is null where the mean size is within the margin. Agreement between methods doesn't show that they're right.", "quantities": [{"quantity": "the vertical ionisation energy, in eV", "methods_and_checks": ["Single points in PySCF, in a triple-zeta basis with diffuse functions (quadruple zeta for CCSD(T)), on ωB97X-D3(BJ) structures, with a shared spin–orbit shift and, unless the value is vertical, zero-point energy. A member may never have been made. The check that follows covers only the members that are marked as within it. On 24 measured vertical ionisation energies of transition metals' compounds (d⁰ and d¹⁰ halides and oxides, metallocenes and two carbonyls), ωB97M-V is off by a mean of 0.22 eV (2.3%), which passes the limit of 5% that was set beforehand, as do its trends."], "members": [{"member": "Cr(CO)4(PMe3)", "note": "The double hybrid lies 0.71 eV outside the other functionals' range for this value. Either side may be wrong, as where one determinant describes a species badly.", "ωB97M-V": 7.0, "PBE0-D3(BJ)": 7.19, "r²SCAN-D4": 7.39, "B2GP-PLYP-D3(BJ)": 8.11}, {"member": "Mo(CO)4(PMe3)", "ωB97M-V": 7.31, "PBE0-D3(BJ)": 7.53, "r²SCAN-D4": 7.63, "B2GP-PLYP-D3(BJ)": 7.7}, {"member": "W(CO)4(PMe3)", "ωB97M-V": 7.2, "PBE0-D3(BJ)": 7.45, "r²SCAN-D4": 7.54, "B2GP-PLYP-D3(BJ)": 7.57}, {"member": "Fe(CO)4(PMe3)", "note": "The double hybrid lies 1.15 eV outside the other functionals' range for this value. Either side may be wrong, as where one determinant describes a species badly.", "ωB97M-V": 7.34, "PBE0-D3(BJ)": 7.49, "r²SCAN-D4": 7.72, "B2GP-PLYP-D3(BJ)": 8.87}, {"member": "Ru(CO)4(PMe3)", "ωB97M-V": 7.58, "PBE0-D3(BJ)": 7.67, "r²SCAN-D4": 7.73, "B2GP-PLYP-D3(BJ)": 7.94}], "agreement": {"margin": 0.05, "all methods": {"on_each_member's_sign": {"agree": 5, "disagree": 0}, "on_each_pair's_order": {"agree": 4, "disagree": 4, "too_close_to_tell": 2}}, "PBE0-D3(BJ) against ωB97M-V": {"on_each_member's_sign": {"agree": 5, "disagree": 0}, "on_each_pair's_order": {"agree": 8, "disagree": 0, "too_close_to_tell": 2}, "mean_difference": 0.18, "mean_absolute_difference_as_percent_of_the_mean_size": 2.5, "mean_absolute_difference_in_changes_between_members_as_percent_of_their_mean_size": 30.0}, "r²SCAN-D4 against ωB97M-V": {"on_each_member's_sign": {"agree": 5, "disagree": 0}, "on_each_pair's_order": {"agree": 8, "disagree": 0, "too_close_to_tell": 2}, "mean_difference": 0.316, "mean_absolute_difference_as_percent_of_the_mean_size": 4.3, "mean_absolute_difference_in_changes_between_members_as_percent_of_their_mean_size": 41.5}, "B2GP-PLYP-D3(BJ) against ωB97M-V": {"on_each_member's_sign": {"agree": 5, "disagree": 0}, "on_each_pair's_order": {"agree": 5, "disagree": 4, "too_close_to_tell": 1}, "mean_difference": 0.752, "mean_absolute_difference_as_percent_of_the_mean_size": 10.3, "mean_absolute_difference_in_changes_between_members_as_percent_of_their_mean_size": 236.9}}}, {"quantity": "the adiabatic ionisation energy, in eV", "methods_and_checks": ["Single points in PySCF, in a triple-zeta basis with diffuse functions (quadruple zeta for CCSD(T)), on ωB97X-D3(BJ) structures, with a shared spin–orbit shift and, unless the value is vertical, zero-point energy. A member may never have been made. Each ion has the lowest form that any start reached. Other isomers weren't searched for, and may lie lower. The check that follows covers only the members that are marked as within it. On 23 measured adiabatic ionisation energies of transition metals' compounds (small oxides, carbonyls, Cp compounds and three monofluorides), ωB97M-V is off by a mean of 0.22 eV (2.9%), which passes the limit of 5% that was set beforehand, as do its trends."], "members": [{"member": "Cr(CO)4(PMe3)", "note": "The methods disagree on the spin of Cr(CO)4(PMe3)⁺: the doublet is lower in r²SCAN-D4 and B2GP-PLYP-D3(BJ), by up to 0.46 eV. The relaxed Cr(CO)4(PMe3)⁺ is taken as the quartet in every method. ωB97M-V lies 0.38 eV outside the other functionals' range for this value, so the main value is unsure. In smaller compounds of transition metals where it did so, CCSD(T) usually lay towards the others. Its own record has more doubts.", "ωB97M-V": 6.47, "PBE0-D3(BJ)": 6.84, "r²SCAN-D4": 7.35, "B2GP-PLYP-D3(BJ)": 8.39}, {"member": "Mo(CO)4(PMe3)", "note": "ωB97M-V lies 0.30 eV outside the other functionals' range for this value, so the main value is unsure. In smaller compounds of transition metals where it did so, CCSD(T) usually lay towards the others.", "ωB97M-V": 6.96, "PBE0-D3(BJ)": 7.26, "r²SCAN-D4": 7.4, "B2GP-PLYP-D3(BJ)": 7.46}, {"member": "W(CO)4(PMe3)", "note": "ωB97M-V lies 0.32 eV outside the other functionals' range for this value, so the main value is unsure. In smaller compounds of transition metals where it did so, CCSD(T) usually lay towards the others.", "ωB97M-V": 6.97, "PBE0-D3(BJ)": 7.28, "r²SCAN-D4": 7.42, "B2GP-PLYP-D3(BJ)": 7.41}, {"member": "Fe(CO)4(PMe3)", "note": "The double hybrid lies 1.37 eV outside the other functionals' range for this value. Either side may be wrong, as where one determinant describes a species badly.", "ωB97M-V": 6.49, "PBE0-D3(BJ)": 6.74, "r²SCAN-D4": 7.12, "B2GP-PLYP-D3(BJ)": 8.49}, {"member": "Ru(CO)4(PMe3)", "ωB97M-V": 6.57, "PBE0-D3(BJ)": 6.71, "r²SCAN-D4": 6.84, "B2GP-PLYP-D3(BJ)": 7.0}], "agreement": {"margin": 0.05, "all methods": {"on_each_member's_sign": {"agree": 5, "disagree": 0}, "on_each_pair's_order": {"agree": 2, "disagree": 7, "too_close_to_tell": 1}}, "PBE0-D3(BJ) against ωB97M-V": {"on_each_member's_sign": {"agree": 5, "disagree": 0}, "on_each_pair's_order": {"agree": 6, "disagree": 1, "too_close_to_tell": 3}, "mean_difference": 0.274, "mean_absolute_difference_as_percent_of_the_mean_size": 4.1, "mean_absolute_difference_in_changes_between_members_as_percent_of_their_mean_size": 35.4}, "r²SCAN-D4 against ωB97M-V": {"on_each_member's_sign": {"agree": 5, "disagree": 0}, "on_each_pair's_order": {"agree": 5, "disagree": 2, "too_close_to_tell": 3}, "mean_difference": 0.534, "mean_absolute_difference_as_percent_of_the_mean_size": 8.0, "mean_absolute_difference_in_changes_between_members_as_percent_of_their_mean_size": 95.9}, "B2GP-PLYP-D3(BJ) against ωB97M-V": {"on_each_member's_sign": {"agree": 5, "disagree": 0}, "on_each_pair's_order": {"agree": 2, "disagree": 6, "too_close_to_tell": 2}, "mean_difference": 1.06, "mean_absolute_difference_as_percent_of_the_mean_size": 15.8, "mean_absolute_difference_in_changes_between_members_as_percent_of_their_mean_size": 314.3}}}, {"quantity": "the adiabatic electron affinity, in eV", "methods_and_checks": ["Single points in PySCF, in a triple-zeta basis with diffuse functions (quadruple zeta for CCSD(T)), on ωB97X-D3(BJ) structures, with a shared spin–orbit shift and, unless the value is vertical, zero-point energy. A member may never have been made. Each ion has the lowest form that any start reached. Other isomers weren't searched for, and may lie lower. The check that follows covers only the members that are marked as within it. On 36 measured adiabatic electron affinities of transition metals' compounds (mostly oxides and carbonyls, with only two halides), ωB97M-V is off by a mean of 0.20 eV (9.8%), which passes the limit of 12% that was set beforehand, as do its trends."], "members": [{"member": "Cr(CO)4(PMe3)", "note": "In the reference determinant of B2GP-PLYP-D3(BJ), Cr(CO)4(PMe3)⁻ is a mixture of spins (⟨S²⟩ is 1.05, against 0.75 for a pure doublet), which makes B2GP-PLYP-D3(BJ) less sure.", "ωB97M-V": 1.34, "PBE0-D3(BJ)": 1.59, "r²SCAN-D4": 1.78, "B2GP-PLYP-D3(BJ)": 1.23}, {"member": "Mo(CO)4(PMe3)", "ωB97M-V": 1.26, "PBE0-D3(BJ)": 1.42, "r²SCAN-D4": 1.55, "B2GP-PLYP-D3(BJ)": 1.41}, {"member": "W(CO)4(PMe3)", "ωB97M-V": 1.52, "PBE0-D3(BJ)": 1.64, "r²SCAN-D4": 1.76, "B2GP-PLYP-D3(BJ)": 1.56}, {"member": "Fe(CO)4(PMe3)", "note": "Fe(CO)4(PMe3)⁻ has 1 stretched or broken Fe–P bond (5.05 Å). Without the long bond, its pieces are C4FeO4 (Hirshfeld charge -0.94) and C3H9P (Hirshfeld charge -0.06). So this value isn't comparable with an intact ion's. The double hybrid lies 2.19 eV outside the other functionals' range for this value. Either side may be wrong, as where one determinant describes a species badly. In the reference determinant of B2GP-PLYP-D3(BJ), Fe(CO)4(PMe3)⁻ is a mixture of spins (⟨S²⟩ is 1.77, against 0.75 for a pure doublet), which makes B2GP-PLYP-D3(BJ) less sure.", "ωB97M-V": 0.36, "PBE0-D3(BJ)": 0.4, "r²SCAN-D4": 0.53, "B2GP-PLYP-D3(BJ)": -1.83}, {"member": "Ru(CO)4(PMe3)", "note": "Ru(CO)4(PMe3)⁻ has 1 stretched or broken Ru–P bond (4.69 Å). Without the long bond, its pieces are C4O4Ru (Hirshfeld charge -0.91) and C3H9P (Hirshfeld charge -0.09). So this value isn't comparable with an intact ion's.", "ωB97M-V": 0.12, "PBE0-D3(BJ)": 0.21, "r²SCAN-D4": 0.4, "B2GP-PLYP-D3(BJ)": 0.09}], "agreement": {"margin": 0.05, "all methods": {"on_each_member's_sign": {"agree": 4, "disagree": 1}, "on_each_pair's_order": {"agree": 7, "disagree": 2, "too_close_to_tell": 1}}, "PBE0-D3(BJ) against ωB97M-V": {"on_each_member's_sign": {"agree": 5, "disagree": 0}, "on_each_pair's_order": {"agree": 9, "disagree": 0, "too_close_to_tell": 1}, "mean_difference": 0.132, "mean_absolute_difference_as_percent_of_the_mean_size": 14.3, "mean_absolute_difference_in_changes_between_members_as_percent_of_their_mean_size": 13.0}, "r²SCAN-D4 against ωB97M-V": {"on_each_member's_sign": {"agree": 5, "disagree": 0}, "on_each_pair's_order": {"agree": 9, "disagree": 0, "too_close_to_tell": 1}, "mean_difference": 0.284, "mean_absolute_difference_as_percent_of_the_mean_size": 30.9, "mean_absolute_difference_in_changes_between_members_as_percent_of_their_mean_size": 15.6}, "B2GP-PLYP-D3(BJ) against ωB97M-V": {"on_each_member's_sign": {"agree": 4, "disagree": 1}, "on_each_pair's_order": {"agree": 8, "disagree": 2}, "mean_difference": -0.428, "mean_absolute_difference_as_percent_of_the_mean_size": 54.8, "mean_absolute_difference_in_changes_between_members_as_percent_of_their_mean_size": 127.8}}}, {"quantity": "the peak of the total cross section for ionisation by electrons, in Å²", "methods_and_checks": ["The binary-encounter-Bethe (BEB) model, on PySCF's Hartree–Fock orbitals with its threshold moved to DFT's ionisation energy, or on G₀W₀'s levels from ωB97X-D3(BJ). Both have core potentials beyond Ne. On 1 measured peak cross section of a transition metal's compound, BEB on Hartree–Fock's levels is off by 0.30 Å² (2.0%), but that is too few to judge."], "members": [{"member": "Cr(CO)4(PMe3)", "BEB on Hartree–Fock's levels": 25.5, "BEB on G₀W₀'s levels": 30.2}, {"member": "Mo(CO)4(PMe3)", "BEB on Hartree–Fock's levels": 27.9, "BEB on G₀W₀'s levels": 32.4}, {"member": "W(CO)4(PMe3)", "BEB on Hartree–Fock's levels": 28.2, "BEB on G₀W₀'s levels": 32.6}, {"member": "Fe(CO)4(PMe3)", "BEB on Hartree–Fock's levels": 24.4, "BEB on G₀W₀'s levels": 28.9}, {"member": "Ru(CO)4(PMe3)", "BEB on Hartree–Fock's levels": 26.8, "BEB on G₀W₀'s levels": 31.4}], "agreement": {"BEB on G₀W₀'s levels against BEB on Hartree–Fock's levels": {"on_each_member's_sign": {"agree": 5, "disagree": 0}, "on_each_pair's_order": {"agree": 10, "disagree": 0}, "mean_difference": 4.54, "mean_absolute_difference_as_percent_of_the_mean_size": 17.1, "mean_absolute_difference_in_changes_between_members_as_percent_of_their_mean_size": 7.0}}}, {"quantity": "the mean static electronic polarisability, in Å³", "methods_and_checks": ["ωB97M-V without its VV10 term, in PySCF, with all electrons in x2c-TZVPPall and diffuse functions. The polarisability is the electronic part alone, from the dipole in small static fields. The check that follows covers only the members that are marked as within it. On 16 measured polarisabilities (of hydrides, halides, three metallocenes and OsO4), ωB97M-V is off by a mean of 0.31 Å³ (3.6%), which passes the limit of 6% that was set beforehand, as do its trends."], "members": [{"member": "Cr(CO)4(PMe3)", "ωB97M-V": 23.9}, {"member": "Mo(CO)4(PMe3)", "ωB97M-V": 25.8}, {"member": "W(CO)4(PMe3)", "ωB97M-V": 26.6}, {"member": "Fe(CO)4(PMe3)", "ωB97M-V": 22.2}, {"member": "Ru(CO)4(PMe3)", "ωB97M-V": 23.7}]}]}